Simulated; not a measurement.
{"formula": "Sr2MgGa4Sn3", "space_group": "P-4m2", "property": "plasma frequency and Fermi velocity", "method": {"name": "r²SCAN", "program": "The DFT code and BoltzTraP2 26.3.1", "known_error": "In our tests on 28 metals, its plasma frequencies missed the measured ones by 13% in the median and were mostly too high, most of all in the magnets Fe and FeSn, at 1.7 and 2.6 times the measured."}, "notes": ["BoltzTraP2 interpolated the bands from 544 irreducible k-points. The sums over the Fermi surface are at 300 K, without spin–orbit coupling. The plasma frequency is Drude's, unscreened. All electrons are taken to have one mean free path λ, which isn't calculated. Correlations that make electrons heavier are left out.", "The remaining notes are on the crystal's structure and ground state.", "r²SCAN puts grey tin, the reference for Sn, about 0.1 eV per atom too far below white tin, the metal (against the real difference in Mehl et al., arXiv:2010.07168). So a metal's formation energy can be about 0.1 eV too high for each Sn atom, as our fit to measured intermetallics also finds, with a wide scatter. That changes its energy above the hull only where elemental Sn is a competing phase."], "structure": {"cell": {"a": 4.856, "c": 10.891}, "sites": [["Sr", "2g", 0, 0.5, 0.2554], ["Mg", "1a", 0, 0, 0], ["Ga", "1c", 0.5, 0.5, 0.5], ["Ga", "1d", 0, 0, 0.5], ["Ga", "2g", 0, 0.5, 0.8715], ["Sn", "1b", 0.5, 0.5, 0], ["Sn", "2g", 0, 0.5, 0.6253]], "relaxed_in": "r²SCAN", "starting_structure": "a calculated one from the Alexandria database"}, "values": {"plasma_frequency_eV": 4.65, "rms_fermi_velocity_1e5_m_per_s": 8.44, "resistivity_times_mean_free_path_1e-16_ohm_m2": 20.8, "lowest_plasma_frequency_eV": 1.8, "highest_plasma_frequency_eV": 5.55, "resistivity_times_mean_free_path_along_best_axis_1e-16_ohm_m2": 15.1, "resistivity_times_mean_free_path_along_worst_axis_1e-16_ohm_m2": 88.0}, "ground_state": {"method": "r²SCAN", "program": "dft", "energy_above_hull_meV_per_atom": 118, "magnetic_order": "none"}, "notes_on_the_results": {"notes": ["The plasma frequency is 5.55 eV in the ab plane and 1.80 along c, with a root mean square of 4.65. On their own k-mesh, these sums have 0.30 states per eV and atom at the Fermi level.", "The resistivity times λ is 15.1 × 10⁻¹⁶ Ω m² in the ab plane and 88.0 along c, with a harmonic mean of 20.8."]}, "run_times": {"this_property": ["r²SCAN single point with band energies (10 atoms, 192 k-points, bands at 40 k-points): 49 s on 4 vCPUs (Intel Xeon).", "r²SCAN single point with band energies, 6 runs (10 atoms, 192 k-points): from 17 s (bands at 320 k-points) to 53 s (bands at 544 k-points) on 16 vCPUs, summing to 3.0 min.", "BoltzTraP2, band interpolation and Boltzmann transport, 4 runs (10 atoms): from 6 s (4 bands, 40 irreducible k-points) to 11 s (6 bands, 544 irreducible k-points) on 4 vCPUs (AMD EPYC), summing to 33 s.", "Together these used 54 vCPU-minutes."]}}